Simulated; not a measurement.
{"material": "amorphous Nd₀.₇Al₀.₃O₁.₅ on GaN", "family": "amorphous insulators on GaN and silicon carbide", "design": {"channel": "GaN", "host": "Nd", "guest": "Al", "share": 0.3, "nitrogen": 0}, "what": "one cell of amorphous Nd₀.₇Al₀.₃O₁.₅", "formula": "Al12Nd28O60", "method": "Quenched from the melt with the learned potential PET-MAD, which also gave the vibrations, and relaxed with its cell in r²SCAN (our DFT code). The gap with vibrations is from one snapshot, so its difference from the gap at rest is noisy. A gap is at Γ. It passes over one filled level for every 20 anions, and up to as many empty ones that are spread over fewer than ten atoms. The optical permittivity is from r²SCAN in VASP.", "check_against_measurements": {"summary": "Barriers for holes were compared with 18 photoemission values from three groups, mostly of simple oxides on GaN. A change of insulator within one group's values was 0.63 eV off, against 1.03 eV for predicting no change, but among the metal oxides alone it was hardly better than predicting no change. Barriers for electrons failed the same check (1.6 eV off, no better than no change), and oxynitrides, the interface's own dipole and the other properties are unchecked.", "properties": {"barrier for holes": {"bar": "missed, with an error in a change of 0.63 eV, where 0.5 was allowed and predicting no change gives 1.03", "least_change_taken_as_resolved": "0.65 eV"}}, "failed": {"barrier for electrons": "an error in a change of 1.63 eV, against a bar of 0.50 and 1.60 for predicting no change"}}, "known_limit": "Against 12 measured cases on GaN and SiC, ten of this method's conduction edges were within about 0.8 eV, as often high as low. MgO's was about 3 eV too low, and that of an oxide of Al and Ti 1.5 eV too high. So a change in the barrier for electrons between insulators was no better than predicting none. Where our DFT code holds a lanthanide's 4f shell in the core, it uses pslibrary's PAW files with an added f projector. That projector was set by agreement with VASP, so a repeat in VASP isn't wholly independent.", "caveats": ["The learned potential treated Nd as La. DFT has Nd with its 4f shell in the core, so the edges leave out any 4f levels.", "By our own rule, a cell is partly crystallised if its cations' strongest Bragg peak is over half a perfect crystal's. Glassy ones have 0.15 to 0.4 of it, and some lie between.", "The hybrid's gaps of these glasses can miss those of real films by about 2 eV either way. Silica's is 9.9 eV against a measured 8.9 (Afanas'ev and Stesmans, 2000), and MgO's barriers on GaN are 2.3 eV for holes and 0.1 for electrons, against a measured 1.2 and 2.8 (Supardan and colleagues, 2019)."], "quench_ps": 13.8, "partly_crystallised": false, "density_g_cm3": 5.97, "optical_permittivity_zz": 3.796, "gap_ev": {"r2scan": 4.274, "hse06": 5.235, "dielectric_dependent_pbe0": 6.093, "dielectric_dependent_pbe0_with_vibrations": 5.867}, "cations": {"Al": {"anions_around": 4.0, "median_bond_angstrom": 1.766}, "Nd": {"anions_around": 6.714, "median_bond_angstrom": 2.435}}, "largest_force_left_ev_angstrom": 0.029, "structure_from_learned_potential": {"lattice_angstrom": [[11.598, 0.0, 0.0], [0.0, 11.598, 0.0], [0.0, 0.0, 11.598]], "sites_fractional": [["O", 0.1116, 0.1437, 0.8277], ["Nd", 0.7297, 0.5402, 0.9307], ["O", 0.9318, 0.4846, 0.8954], ["O", 0.6774, 0.1863, 0.7771], ["Nd", 0.488, 0.3472, 0.0714], ["Nd", 0.7223, 0.5688, 0.6216], ["O", 0.6004, 0.9083, 0.7609], ["Nd", 0.3674, 0.9059, 0.4067], ["O", 0.5357, 0.5403, 0.0128], ["O", 0.1731, 0.9363, 0.5378], ["Al", 0.799, 0.151, 0.6899], ["O", 0.6811, 0.7696, 0.5946], ["Nd", 0.3886, 0.5779, 0.8804], ["O", 0.7973, 0.2475, 0.402], ["O", 0.5383, 0.5232, 0.5329], ["Al", 0.5634, 0.8248, 0.2401], ["Al", 0.5947, 0.3181, 0.7826], ["Nd", 0.0595, 0.9412, 0.3433], ["O", 0.1245, 0.3538, 0.9989], ["Nd", 0.9441, 0.1627, 0.2029], ["O", 0.1705, 0.781, 0.3185], ["O", 0.2085, 0.2429, 0.5605], ["Nd", 0.5162, 0.0725, 0.6504], ["Al", 0.0703, 0.8438, 0.6026], ["O", 0.8283, 0.6666, 0.7751], ["O", 0.3766, 0.7674, 0.94], ["O", 0.0461, 0.7326, 0.0305], ["O", 0.5966, 0.7141, 0.3394], ["O", 0.2555, 0.6603, 0.7488], ["Nd", 0.0274, 0.5867, 0.739], ["Nd", 0.0283, 0.989, 0.9402], ["O", 0.1301, 0.3891, 0.7439], ["Al", 0.5541, 0.7855, 0.679], ["O", 0.1065, 0.5137, 0.2562], ["O", 0.1037, 0.7021, 0.572], ["O", 0.3426, 0.4376, 0.6304], ["O", 0.7511, 0.0723, 0.5666], ["O", 0.9132, 0.5162, 0.5988], ["O", 0.9178, 0.1552, 0.005], ["Nd", 0.0857, 0.1005, 0.6312], ["Nd", 0.2818, 0.8709, 0.7935], ["Al", 0.8104, 0.4893, 0.2289], ["Al", 0.4696, 0.3879, 0.5576], ["O", 0.4236, 0.8187, 0.6079], ["O", 0.4709, 0.3372, 0.8717], ["O", 0.1406, 0.4808, 0.5124], ["Nd", 0.7537, 0.8493, 0.4192], ["O", 0.8762, 0.0595, 0.7809], ["Nd", 0.0384, 0.5295, 0.0632], ["Nd", 0.8178, 0.865, 0.7367], ["O", 0.9327, 0.88, 0.5509], ["O", 0.999, 0.1351, 0.451], ["O", 0.1397, 0.2148, 0.2126], ["O", 0.6792, 0.4402, 0.7651], ["O", 0.2228, 0.9456, 0.979], ["O", 0.5494, 0.6725, 0.7814], ["O", 0.4201, 0.8456, 0.1951], ["Nd", 0.2301, 0.7797, 0.1114], ["Al", 0.2006, 0.385, 0.6097], ["O", 0.308, 0.3793, 0.1924], ["O", 0.6702, 0.4184, 0.2073], ["O", 0.6955, 0.3299, 0.9813], ["Al", 0.2099, 0.2924, 0.1057], ["O", 0.8371, 0.5928, 0.1214], ["O", 0.2574, 0.5844, 0.0877], ["Nd", 0.8709, 0.8006, 0.1178], ["O", 0.5369, 0.0125, 0.9953], ["Al", 0.2561, 0.5188, 0.2284], ["Nd", 0.5698, 0.8225, 0.9566], ["O", 0.4391, 0.084, 0.4672], ["Nd", 0.371, 0.0397, 0.1044], ["O", 0.4659, 0.3358, 0.4153], ["O", 0.5839, 0.9458, 0.3331], ["O", 0.9138, 0.7823, 0.3163], ["Nd", 0.3008, 0.6292, 0.5559], ["O", 0.4632, 0.1853, 0.2126], ["O", 0.8329, 0.0181, 0.3388], ["Nd", 0.974, 0.2929, 0.8629], ["O", 0.3484, 0.0663, 0.7488], ["Nd", 0.9464, 0.3629, 0.4803], ["O", 0.6649, 0.8116, 0.1311], ["O", 0.5233, 0.2824, 0.6497], ["O", 0.2649, 0.0252, 0.2969], ["O", 0.0044, 0.9684, 0.148], ["O", 0.8836, 0.3676, 0.1619], ["Nd", 0.2881, 0.2416, 0.8247], ["Nd", 0.5318, 0.5295, 0.3327], ["Nd", 0.6087, 0.1512, 0.3363], ["Al", 0.7469, 0.3145, 0.1207], ["O", 0.8464, 0.5164, 0.3703], ["Al", 0.8477, 0.1144, 0.453], ["O", 0.8031, 0.8994, 0.944], ["O", 0.3171, 0.2209, 0.0212], ["O", 0.9051, 0.2514, 0.6515], ["O", 0.7247, 0.1721, 0.1586], ["Nd", 0.0293, 0.6341, 0.3927], ["Nd", 0.3018, 0.2185, 0.3627], ["O", 0.3404, 0.5765, 0.3405], ["Nd", 0.7228, 0.0896, 0.9618], ["O", 0.0709, 0.8785, 0.7518]]}, "structure_after_r2scan": {"lattice_angstrom": [[11.113, -0.283, 0.355], [-0.283, 11.743, -0.062], [0.355, -0.062, 11.364]], "sites_fractional": [["O", 0.1163, 0.1541, 0.8262], ["Nd", 0.7316, 0.5393, 0.9258], ["O", 0.9345, 0.4877, 0.9001], ["O", 0.6725, 0.1852, 0.7794], ["Nd", 0.4878, 0.3464, 0.0712], ["Nd", 0.7376, 0.571, 0.6083], ["O", 0.6144, 0.9073, 0.7645], ["Nd", 0.3544, 0.9164, 0.4021], ["O", 0.5333, 0.5404, 0.0298], ["O", 0.183, 0.9472, 0.5338], ["Al", 0.8004, 0.1511, 0.688], ["O", 0.6922, 0.7638, 0.5954], ["Nd", 0.3798, 0.576, 0.907], ["O", 0.8047, 0.2417, 0.3879], ["O", 0.5466, 0.5221, 0.5307], ["Al", 0.5535, 0.83, 0.2397], ["Al", 0.6004, 0.3211, 0.7779], ["Nd", 0.0501, 0.9497, 0.3408], ["O", 0.135, 0.3694, 0.9901], ["Nd", 0.9316, 0.1586, 0.1988], ["O", 0.1613, 0.7917, 0.3185], ["O", 0.2388, 0.2211, 0.6048], ["Nd", 0.5247, 0.065, 0.6459], ["Al", 0.0895, 0.8383, 0.5965], ["O", 0.8318, 0.6678, 0.7792], ["O", 0.3707, 0.7658, 0.9512], ["O", 0.0449, 0.7199, 0.0244], ["O", 0.5721, 0.7262, 0.3486], ["O", 0.2497, 0.6505, 0.7664], ["Nd", 0.0363, 0.5933, 0.746], ["Nd", 0.0274, 0.0016, 0.9382], ["O", 0.1075, 0.4091, 0.717], ["Al", 0.5616, 0.7832, 0.688], ["O", 0.0843, 0.5215, 0.2759], ["O", 0.1396, 0.7023, 0.5665], ["O", 0.3407, 0.4377, 0.6268], ["O", 0.7468, 0.07, 0.5668], ["O", 0.9423, 0.5404, 0.5748], ["O", 0.919, 0.1627, 0.9995], ["Nd", 0.0815, 0.0935, 0.6352], ["Nd", 0.2813, 0.8608, 0.8049], ["Al", 0.8017, 0.4859, 0.2375], ["Al", 0.4735, 0.3834, 0.5563], ["O", 0.4293, 0.8151, 0.6183], ["O", 0.4719, 0.3548, 0.8694], ["O", 0.1564, 0.3731, 0.4585], ["Nd", 0.7368, 0.8533, 0.4161], ["O", 0.8834, 0.0599, 0.7671], ["Nd", 0.0344, 0.528, 0.0715], ["Nd", 0.8287, 0.8592, 0.7346], ["O", 0.9468, 0.8544, 0.5417], ["O", 0.0084, 0.1309, 0.4523], ["O", 0.1286, 0.2201, 0.2085], ["O", 0.6959, 0.4399, 0.751], ["O", 0.218, 0.9433, 0.983], ["O", 0.5454, 0.6727, 0.7919], ["O", 0.4098, 0.8556, 0.1942], ["Nd", 0.2215, 0.7814, 0.1152], ["Al", 0.2027, 0.3648, 0.6007], ["O", 0.3022, 0.3876, 0.1932], ["O", 0.6591, 0.4065, 0.2111], ["O", 0.6991, 0.3321, 0.9761], ["Al", 0.2072, 0.2989, 0.0984], ["O", 0.8283, 0.5882, 0.1262], ["O", 0.2506, 0.5884, 0.102], ["Nd", 0.8708, 0.7946, 0.1116], ["O", 0.5382, 0.0094, 0.0036], ["Al", 0.2438, 0.5201, 0.2455], ["Nd", 0.5667, 0.8259, 0.9617], ["O", 0.4406, 0.085, 0.4716], ["Nd", 0.3595, 0.0478, 0.1027], ["O", 0.4676, 0.3339, 0.4117], ["O", 0.5826, 0.9524, 0.3296], ["O", 0.8958, 0.7819, 0.3108], ["Nd", 0.334, 0.6308, 0.5729], ["O", 0.4509, 0.1927, 0.2126], ["O", 0.8396, 0.0161, 0.3389], ["Nd", 0.9831, 0.3037, 0.8568], ["O", 0.3653, 0.0497, 0.7706], ["Nd", 0.9519, 0.3695, 0.4694], ["O", 0.6605, 0.7999, 0.1281], ["O", 0.5213, 0.277, 0.6495], ["O", 0.252, 0.0332, 0.2941], ["O", 0.9979, 0.9692, 0.143], ["O", 0.8858, 0.3716, 0.1667], ["Nd", 0.3099, 0.2299, 0.8076], ["Nd", 0.5309, 0.5335, 0.3293], ["Nd", 0.5954, 0.1634, 0.3356], ["Al", 0.7485, 0.314, 0.1158], ["O", 0.8141, 0.5207, 0.3847], ["Al", 0.8498, 0.1172, 0.4501], ["O", 0.816, 0.9063, 0.9432], ["O", 0.3163, 0.2211, 0.016], ["O", 0.9071, 0.2573, 0.645], ["O", 0.718, 0.1721, 0.1515], ["Nd", 0.0132, 0.6574, 0.4024], ["Nd", 0.2836, 0.2271, 0.3619], ["O", 0.3329, 0.5745, 0.3589], ["Nd", 0.7235, 0.0895, 0.956], ["O", 0.0718, 0.8773, 0.7493]]}, "run_times": ["r²SCAN and HSE06 on the channel's crystal in our DFT code (4 atoms): 11 s on 16 vCPUs (Intel Xeon).", "melt, quench and vibrations of the glass with PET-MAD, 6 runs (100 atoms): 1,075 to 3,062 s each on 4 vCPUs (AMD EPYC, Intel Xeon).", "r²SCAN relaxation of the glass in our DFT code, 6 runs (100 atoms): 158 to 390 s each on 16 vCPUs (AMD EPYC, Intel Xeon).", "levels of the glass in our DFT code, once with HSE06 and twice with dielectric-dependent PBE0, 6 runs (100 atoms): 225 to 413 s each on 16 vCPUs (AMD EPYC, Intel Xeon).", "melt and quench of the insulator on the channel with PET-MAD, 10 runs (277 atoms): 815 to 1,832 s each on 16 vCPUs (AMD EPYC, Intel Xeon).", "r²SCAN relaxation of the stack in our DFT code, 10 runs (367 atoms): 494 to 1,113 s each on 16 vCPUs (Intel Xeon)."]}